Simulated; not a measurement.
{"formula": "InAl3As4", "space_group": "P-43m", "property": "a dopant's or impurity's charge states, levels and formation energy", "of": {"defect": "Ti on In's site"}, "series": ["Guests on In's site in InAl3As4 (P-43m)", "Ti on In's site in different crystals"], "results": {"r²SCAN": {"method": {"name": "r²SCAN supercell at one k-point, searched from several starting structures in PBEsol, corrected for its size, and set against HSE06's band edges, with the energies of the states that are stable or nearly so from a larger supercell of 96 atoms", "program": "VASP 6.6.1 for the supercells and the alignment of the band edges, and our DFT code for the host's permittivities, gap in HSE06 and competing phases, with our own scripts for the search, the relaxations and the size correction", "known_error": "As it's run here, against 45 measured levels of 3d metals on a site (19 in Si or Ge), this method was 0.21 eV off on average, or 17% of the gap (101% at worst), and mostly too high, where guessing mid-gap is 24% off. Any that it didn't find in the gap (8) count as at its edge. That missed our pass mark, since it often mistook the change from one guest to another. As it's run here, 30 levels of 3d metals were 0.19 eV from measured ones on average, or 22% of their mean depth, and mostly too high. Any that it didn't find in the gap (1) count as at its edge. The tests of the method as it's run here weren't blind: the calculation, and our rules for which values count, were refined after results on those cases had been seen, though nothing was fitted to them. With earlier builds and no larger supercell, a blind test passed our mark on 28 levels of Ti to Cu, nearly all in tetrahedral semiconductors, whose depths were 0.18 eV from measured ones on average (21% of the mean depth), though both in gaps of over 3.5 eV were 0.8 eV too high. Formation energies were checked only for 8 interstitial 3d metals in Si, and were 0.43 eV (16%) from measured ones on average, and mostly too low.", "formation_energies": "They are VASP's, all lowered by 0.06 eV, which is our DFT code's difference from it on single points at a charge of 0, each with its own elements. That is because VASP's PAW files here are lighter."}, "values": {"host_band_gap_in_HSE06_eV": 2.15, "stable_charges": [1, 0, -1], "transition_levels": [{"charges": "+1/0", "above_valence_band_eV": 0.92, "below_conduction_band_eV": 1.23}, {"charges": "0/-1", "above_valence_band_eV": 1.66, "below_conduction_band_eV": 0.49}], "formation_energy_with_fermi_level_at_valence_band_top_eV": {"+1": 0.74, "0": 1.66, "-1": 3.32}, "formation_energy_with_fermi_level_in_mid_gap_eV": 1.66, "growth_for_these_energies": {"favours_the_defect": "most", "chemical_potentials_from_elements_at_0_K_eV": {"Ti": -1.36, "In": 0.0}, "in_equilibrium_with": ["the phases into which the crystal would decompose, in its place", "solid InAs from the Materials Project", "solid TiAs from the Materials Project"]}, "unpaired_electrons": {"+1": 0, "0": 1, "-1": 2}, "capture_of_a_carrier": {"charge_before": 1, "captures": "electron", "zero_phonon_line_eV": 1.23, "relaxation_energy_eV": 0.14, "mean_phonon_energy_meV": 36, "huang_rhys_factor": 3.8, "classical_barrier_to_nonradiative_capture_eV": 2.18, "emission_peak_if_radiative_eV": 1.09, "emission_width_at_300_K_eV": 0.21}}, "bader_charges": {"method": "Bader's partition of r²SCAN's density in our DFT code, on VASP's structures and spins, in units of e. They are usually much smaller than formal charges.", "by_the_cell's_charge": {"+1": {"guest": 1.58, "atom_that_it_replaces": 0.83, "nearest_neighbours": [{"element": "As", "count": 4, "mean_charge": -1.8, "in_the_perfect_crystal": -1.78}]}, "0": {"guest": 1.47, "atom_that_it_replaces": 0.83, "nearest_neighbours": [{"element": "As", "count": 4, "mean_charge": -1.92, "in_the_perfect_crystal": -1.78}]}, "−1": {"guest": 1.26, "atom_that_it_replaces": 0.83, "nearest_neighbours": [{"element": "As", "count": 4, "mean_charge": -2.01, "in_the_perfect_crystal": -1.78}]}}}, "second_code": {"method": "Our DFT code repeated the stable states in r²SCAN as single points on VASP's structures and spins, with its own PAW files and its own energies of the elements. It then searched each for a lower electronic state, with the spin free and the atoms held. The structures, the band edges, any change in a larger supercell and any hydrogen-like estimate are taken from the first calculation, so those aren't checked.", "levels_above_valence_band": {"(+1/0)": {"VASP_eV": 0.92, "dft_eV": 0.89, "difference_as_percent_of_the_gap": -1.3}, "(0/−1)": {"VASP_eV": 1.66, "dft_eV": 1.66, "difference_as_percent_of_the_gap": 0.0}}, "formation_energy_from_the_elements_in_mid_gap": {"VASP_eV": 0.36, "dft_eV": 0.3, "difference_as_percent": -15.4}, "search_by_charge": {"+1": "It found no state more than 0.05 eV lower.", "0": "It found no state more than 0.05 eV lower.", "−1": "It found no state more than 0.05 eV lower."}}, "g0w0": {"method": "Our DFT code ran G₀W₀ from r²SCAN, without spin–orbit coupling, on the host's own cell, with a k-mesh of 3×3×3, and on the defect's closed shells, with the supercell's 48 sites and one k-point. A closed shell's quasiparticle gives the level with the atoms held, and our own code corrects that for the cell's size, taking its charge as a point. VASP's energy of the relaxation that follows is added where an electron leaves, and subtracted where one arrives. A level that takes several electrons at once is the mean of its steps. These levels weren't converged in the cell's size or checked against measurements, and a d or f level can depend strongly on the functional from which G₀W₀ starts.", "host's_gap_eV": 2.34, "levels": {"(+1/0)": {"r²SCAN's_level_as_percent_of_HSE06's_gap": 43, "G₀W₀'s_level_above_its_valence_band_eV": 1.13, "as_percent_of_its_gap": 48, "steps": [{"from_charge": 1, "to_charge": 0, "G₀W₀'s_level_with_the_atoms_held_eV": 1.24, "r²SCAN's_relaxation_energy_eV": 0.14, "change_in_a_larger_supercell_eV": 0.02}]}}}}, "HSE06": {"method": {"name": "HSE06 supercell at one k-point, with the atoms relaxed from where r²SCAN left them after a search in PBEsol, and corrected for its size, with r²SCAN's changes of energy in a larger supercell of 96 atoms", "program": "Our DFT code, after the semilocal runs in VASP 6.6.1, with our own scripts for the search, the relaxations and the size correction", "known_error": "As it's run here, against 45 measured levels of 3d metals on a site (19 in Si or Ge), this method was 0.18 eV off on average, or 16% of the gap (101% at worst), where guessing mid-gap is 24% off. Any that it didn't find in the gap (7) count as at its edge. That missed our pass mark, since it often mistook the change from one guest to another. As it's run here, 30 levels of 3d metals were 0.18 eV from measured ones on average, or 21% of their mean depth. Any that it didn't find in the gap (5) count as at its edge. The tests of the method as it's run here weren't blind: the calculation, and our rules for which values count, were refined after results on those cases had been seen, though nothing was fitted to them."}, "values": {"host_band_gap_eV": 2.15, "stable_charges": [1, 0, -1], "transition_levels": [{"charges": "+1/0", "above_valence_band_eV": 0.56, "below_conduction_band_eV": 1.59}, {"charges": "0/-1", "above_valence_band_eV": 1.57, "below_conduction_band_eV": 0.59}], "capture_of_a_carrier": {"charge_before": -1, "captures": "hole", "zero_phonon_line_eV": 1.57, "relaxation_energy_eV": 0.14, "mean_phonon_energy_meV": 36, "huang_rhys_factor": 3.8, "classical_barrier_to_nonradiative_capture_eV": 3.75, "emission_peak_if_radiative_eV": 1.43, "emission_width_at_300_K_eV": 0.21}}}, "DD-RSH-CAM": {"method": {"name": "DD-RSH-CAM supercell at one k-point, with the atoms relaxed from where r²SCAN left them after a search in PBEsol, and corrected for its size, with r²SCAN's changes of energy in a larger supercell of 96 atoms", "program": "Our DFT code, after the semilocal runs in VASP 6.6.1, with our own scripts for the search, the relaxations and the size correction", "known_error": "As it's run here, against 42 measured levels of 3d metals on a site (19 in Si or Ge), this method was 0.23 eV off on average, or 19% of the gap (89% at worst), where guessing mid-gap is 24% off. Any that it didn't find in the gap (7) count as at its edge. That missed our pass mark, since it often mistook the change from one guest to another. It gave no value for 3 more. As it's run here, 27 levels of 3d metals were 0.44 eV from measured ones on average, or 51% of their mean depth. We count that as a miss. Any that it didn't find in the gap (7) count as at its edge. It gave no value for 3 more, which may be the harder ones. The tests of the method as it's run here weren't blind: the calculation, and our rules for which values count, were refined after results on those cases had been seen, though nothing was fitted to them."}, "values": {"host_band_gap_eV": 2.26, "stable_charges": [1, 0, -1], "transition_levels": [{"charges": "+1/0", "above_valence_band_eV": 0.39, "below_conduction_band_eV": 1.87}, {"charges": "0/-1", "above_valence_band_eV": 1.52, "below_conduction_band_eV": 0.74}], "capture_of_a_carrier": {"charge_before": -1, "captures": "hole", "zero_phonon_line_eV": 1.52, "relaxation_energy_eV": 0.15, "mean_phonon_energy_meV": 35, "huang_rhys_factor": 4.3, "classical_barrier_to_nonradiative_capture_eV": 3.13, "emission_peak_if_radiative_eV": 1.37, "emission_width_at_300_K_eV": 0.22}}}}, "agreement": "The functionals r²SCAN, HSE06 and DD-RSH-CAM agree that this defect can turn positive (a donor level) or negative (an acceptor level), and that it is stable at a charge of +1, 0 and −1. A level counts here however deep it is, and needn't dope the crystal. Of the levels that can be compared, (+1/0) differs most: r²SCAN, HSE06 and DD-RSH-CAM put it 43%, 26% and 17% of the way up their gaps, and differ by 26% of the gap. These results aren't independent: the hybrids start from r²SCAN's structures and spins, or from each other's, and try no other charge, and r²SCAN takes HSE06's band edges.", "formation_energy_from_the_elements_in_mid_gap": {"about": "The guest comes from its element at 0 K, and any atom that it replaces returns to its own, so no compound limits their chemical potentials. The Fermi level is in the middle of HSE06's gap, and each method has its own lowest charge there. The elements have r²SCAN's structures and magnetic orders in each method, but for weak moments and moves worth under 0.05 eV, and any change that r²SCAN found in a larger supercell is added in each. Unless it's noted otherwise, the r²SCAN and rev-vdW-DF2 values are VASP's, shifted by our DFT code's difference from it on single points in r²SCAN. The HSE06 value comes from the same code and supercells as its levels, with no dispersion forces. The rev-vdW-DF2 value comes from single points in VASP on r²SCAN's structures and spins, at each charge within 0.5 eV of the lowest in r²SCAN. HSE06's and rev-vdW-DF2's formation energies haven't been checked against measurements. The charge in mid-gap is 0 in r²SCAN, 0 in HSE06, +1 in rev-vdW-DF2. HSE06's value rests on elemental Ti, and a hybrid is poorly suited to a metal with partly filled d bands.", "r²SCAN": {"program": "VASP, shifted towards our DFT code", "charge": 0, "energy_eV": 0.3}, "HSE06": {"program": "our DFT code", "charge": 0, "energy_eV": 0.03, "by_charge_with_fermi_level_at_valence_band_top_eV": {"+1": -0.54, "0": 0.03, "−1": 1.59}}, "rev-vdW-DF2": {"program": "VASP, shifted towards our DFT code", "charge": 1, "energy_eV": 0.4}, "agreement": {"on_the_sign": "too near zero to tell", "spread_eV": 0.37, "spread_as_percent_of_the_mean_size": 152}}, "explaining_quantities": {"about": "These are for the first supercell, and the charges that came out stable, except those whose energy is only an estimate. Each functional relaxes from the last one's structure, and stops once it's predicted to gain under 8 meV more (16 in r²SCAN, after its first step), so distances may be a few hundredths of an Å off its own minimum, or still the last one's. One k-point can split bonds that should be equal, by as much as 6% for a soft centre in a narrow gap, and so a splitting of that size doesn't show a real distortion. A guest's move off its site may be false too. Orbitals are Kohn–Sham ones at the supercell's one k-point, which misses the band edges, and count from that functional's own valence-band top with no correction for the cell's charge, so they aren't transition levels. The nearest atoms needn't all be bonded.", "host_band_edges_on_r²SCAN's_structure_with_the_mean_potentials_aligned": {"r²SCAN": {"valence_band_top_eV": 0.0, "conduction_band_bottom_eV": 1.87}, "HSE06": {"valence_band_top_eV": -0.21, "conduction_band_bottom_eV": 1.94}}, "host_static_permittivity_in_r²SCAN_principal_values": [11.2, 11.2, 11.2], "r²SCAN": {"moments_and_shares": "within VASP's atomic spheres", "nearest_atoms_of_the_replaced_atom_Å": {"As": [2.61, 2.61, 2.61, 2.61]}, "by_charge": {"+1": {"nearest_atoms_Å": {"As": [2.49, 2.49, 2.49, 2.49]}, "guest_off_its_site_Å": 0.01, "largest_move_of_a_host_atom_Å": 0.12, "the_cell's_moment_μB": 0, "highest_filled_orbital": {"eV": -0.51, "percent_on_the_guest": 1}, "lowest_empty_orbital": {"eV": 1.02, "percent_on_the_guest": 88}}, "0": {"nearest_atoms_Å": {"As": [2.53, 2.53, 2.53, 2.54]}, "guest_off_its_site_Å": 0.01, "largest_move_of_a_host_atom_Å": 0.08, "the_cell's_moment_μB": 1, "moment_on_the_guest_μB": 0.9, "highest_filled_orbital": {"eV": 0.73, "percent_on_the_guest": 88}, "lowest_empty_orbital": {"eV": 1.34, "percent_on_the_guest": 89}}, "-1": {"nearest_atoms_Å": {"As": [2.56, 2.56, 2.57, 2.57]}, "guest_off_its_site_Å": 0.0, "largest_move_of_a_host_atom_Å": 0.05, "the_cell's_moment_μB": 2, "moment_on_the_guest_μB": 1.51, "highest_filled_orbital": {"eV": 1.49, "percent_on_the_guest": 89}, "lowest_empty_orbital": {"eV": 2.27, "percent_on_the_guest": 24}}}}, "HSE06": {"moments_and_shares": "Hirshfeld's and Voronoi's, in our DFT code", "nearest_atoms_of_the_replaced_atom_Å": {"As": [2.6, 2.6, 2.6, 2.6]}, "by_charge": {"+1": {"nearest_atoms_Å": {"As": [2.48, 2.48, 2.48, 2.48]}, "guest_off_its_site_Å": 0.02, "largest_move_of_a_host_atom_Å": 0.14, "the_cell's_moment_μB": 0, "highest_filled_orbital": {"eV": -0.55, "percent_on_the_guest": 1}, "lowest_empty_orbital": {"eV": 1.63, "percent_on_the_guest": 69}}, "0": {"nearest_atoms_Å": {"As": [2.53, 2.54, 2.54, 2.54]}, "guest_off_its_site_Å": 0.01, "largest_move_of_a_host_atom_Å": 0.08, "the_cell's_moment_μB": 1, "moment_on_the_guest_μB": 0.94, "highest_filled_orbital": {"eV": -0.13, "percent_on_the_guest": 57}, "lowest_empty_orbital": {"eV": 2.09, "percent_on_the_guest": 68}}, "-1": {"nearest_atoms_Å": {"As": [2.57, 2.57, 2.57, 2.57]}, "guest_off_its_site_Å": 0.01, "largest_move_of_a_host_atom_Å": 0.04, "the_cell's_moment_μB": 2, "moment_on_the_guest_μB": 1.67, "highest_filled_orbital": {"eV": 0.94, "percent_on_the_guest": 74}, "lowest_empty_orbital": {"eV": 2.59, "percent_on_the_guest": 4}}}}, "DD-RSH-CAM": {"moments_and_shares": "Hirshfeld's and Voronoi's, in our DFT code", "nearest_atoms_of_the_replaced_atom_Å": {"As": [2.61, 2.61, 2.61, 2.61]}, "by_charge": {"+1": {"nearest_atoms_Å": {"As": [2.47, 2.47, 2.47, 2.48]}, "guest_off_its_site_Å": 0.02, "largest_move_of_a_host_atom_Å": 0.15, "the_cell's_moment_μB": 0, "highest_filled_orbital": {"eV": -0.55, "percent_on_the_guest": 1}, "lowest_empty_orbital": {"eV": 1.94, "percent_on_the_guest": 63}}, "0": {"nearest_atoms_Å": {"As": [2.54, 2.54, 2.54, 2.54]}, "guest_off_its_site_Å": 0.01, "largest_move_of_a_host_atom_Å": 0.08, "the_cell's_moment_μB": 1, "moment_on_the_guest_μB": 0.97, "highest_filled_orbital": {"eV": -0.47, "percent_on_the_guest": 6}, "lowest_empty_orbital": {"eV": 2.37, "percent_on_the_guest": 50}}, "-1": {"nearest_atoms_Å": {"As": [2.59, 2.59, 2.59, 2.59]}, "guest_off_its_site_Å": 0.0, "largest_move_of_a_host_atom_Å": 0.04, "the_cell's_moment_μB": 2, "moment_on_the_guest_μB": 1.72, "highest_filled_orbital": {"eV": 0.41, "percent_on_the_guest": 72}, "lowest_empty_orbital": {"eV": 2.69, "percent_on_the_guest": 3}}}}}, "structure": {"host": {"relaxed_in": "r²SCAN", "relaxed_by": "our DFT code", "cell": {"a": 5.781}, "sites": [["In", "1a", 0, 0, 0], ["Al", "3c", 0, 0.5, 0.5], ["As", "4e", 0.2605, 0.2605, 0.2605]], "starting_structure": "an ordered model of a disordered alloy, made by putting other elements into a structure from the Materials Project or the Crystallography Open Database and relaxing it with the learned potential PET-OMat"}, "defect_in_r²SCAN": {"supercell_vectors_Å": [[-5.781, -5.781, 5.781], [-5.781, 5.781, 5.781], [-5.781, 0.0, -11.561]], "the_16_nearest_atoms_from_the_guest_by_charge_Å": {"+1": [["As", 1.44, 1.44, 1.44], ["As", -1.44, 1.44, -1.44], ["As", -1.44, -1.44, 1.44], ["As", 1.44, -1.44, -1.44], ["Al", 0.04, -2.89, 2.88], ["Al", -2.88, -2.89, -0.04], ["Al", -0.03, -2.88, -2.89], ["Al", -0.02, 2.88, 2.89], ["Al", 2.89, -2.89, 0.03], ["Al", -2.89, 2.89, 0.03], ["Al", 0.03, 2.88, -2.9], ["Al", 2.9, -0.03, 2.88], ["Al", -2.89, -0.03, -2.89], ["Al", -2.89, 0.03, 2.89], ["Al", 2.9, 2.89, -0.03], ["Al", 2.89, 0.03, -2.9]], "0": [["As", 1.46, 1.48, 1.44], ["As", -1.45, 1.48, -1.45], ["As", -1.45, -1.49, 1.45], ["As", 1.45, -1.49, -1.45], ["Al", -2.87, 0.0, 2.87], ["Al", -2.87, 0.0, -2.87], ["Al", 2.88, 0.0, 2.86], ["Al", 2.87, 0.0, -2.88], ["Al", 0.0, 2.89, 2.88], ["Al", 0.01, -2.89, 2.88], ["Al", -0.01, -2.89, -2.89], ["Al", 0.01, 2.89, -2.89], ["Al", -2.89, 2.89, 0.0], ["Al", -2.88, -2.89, 0.0], ["Al", 2.89, -2.89, 0.0], ["Al", 2.9, 2.89, -0.01]], "-1": [["As", 1.48, 1.48, 1.48], ["As", -1.48, 1.48, -1.48], ["As", 1.48, -1.48, -1.48], ["As", -1.48, -1.48, 1.48], ["Al", 0.02, 2.88, 2.87], ["Al", -0.02, 2.88, -2.88], ["Al", -2.88, 0.02, -2.88], ["Al", 2.88, 0.02, 2.88], ["Al", -2.88, 2.88, -0.02], ["Al", 0.02, -2.88, -2.88], ["Al", -2.88, -0.03, 2.88], ["Al", 2.88, 2.88, 0.02], ["Al", -0.02, -2.88, 2.88], ["Al", 2.88, -0.02, -2.88], ["Al", -2.88, -2.88, 0.03], ["Al", 2.88, -2.88, -0.03]]}}}, "notes": {"on all the methods": ["Charges from +1 to −3 were calculated, in a supercell of 48 atoms whose images lie 10.0 Å apart. There, at one mean-value k-point, away from Γ, VASP relaxed 31 defect structures with PBEsol, and then, with r²SCAN, the best at each charge that the defect held. A relaxation stops, often at its first step in the second functional, once it is predicted to gain under 4 meV more in the first or 8 meV in the second (16 after its first step), and that gain is counted. One that runs out of steps may have up to 50 meV left. The size correction (after Kumagai and Oba) uses a static permittivity of 11.2. Of the structures in PBEsol, 12 began from random distortions, at charges of +1, 0 and −1. Where PBEsol left other forms near the best there, the lowest few were relaxed in r²SCAN too. That stage found no clearly lower state that is counted.", "Only the nearest neighbours are listed, so longer bonds may be left out.", "Every value leaves out spin–orbit coupling, which in r²SCAN narrows the host's gap by 0.10 eV (5%).", "The host was relaxed with its symmetry kept. On a coarser k-mesh that both codes took, VASP's gap with the supercell's PAW files differs from our DFT code's in HSE06 by +0.001 eV (+0.0%), and in DD-RSH-CAM by +0.015 eV (+0.7%).", "DD-RSH-CAM's share of exact exchange comes from the electronic permittivity in r²SCAN, and wasn't made self-consistent. Fitted to the screening in the random-phase approximation on r²SCAN's bands, its inverse range is 1.19 Å⁻¹.", "The search can still miss a lower structure. In 91 settled defects of a random sample, twelve further random starting structures at each charge that they held lowered the least energy at some Fermi level by over 0.1 eV in 11, in r²SCAN's first supercell. The median of those falls was 0.4 eV (17% of the gap), and the largest 1.9 eV. Counting unstable charges too, 27 of 424 states fell by over 0.1 eV. This record's values include no such further random structures.", "To scale any error here, 0.1 eV is 4.6% of this crystal's gap in HSE06. The tests and other runs of ours that the methods' notes cite mostly used earlier builds of the programs."], "on r²SCAN": ["Aligned by the mean electrostatic potential, HSE06's valence-band top lies 0.21 eV below r²SCAN's, and its conduction-band bottom 0.07 eV above r²SCAN's, whose gap is 1.87 eV with the supercell's settings. Unless it is said below, a deep level stays put while those edges move, so its depth changes by that edge's shift.", "With r²SCAN, VASP also relaxed the states that are stable or nearly so in a larger supercell, of 96 atoms whose images lie 14.2 Å apart, and corrected them likewise. That changed their energies by −0.04 eV at +1, −0.02 eV at 0 and −0.04 eV at −1. The results include those changes, while the structures and the relaxation that follows a capture are the first cell's. Any other charge takes the change of the nearest one that was repeated. Counting from the valence-band top, the first cell alone gave (+1/0) at 0.90 eV; (0/−1) at 1.68 eV.", "At a charge of +1, it has 4 As at 2.49 Å, where In had 4 As at 2.61 Å. At a charge of 0, with one unpaired electron and 89% of the atoms' spin on one Ti, it has 4 As at 2.53 Å, where In had 4 As at 2.61 Å. At a charge of −1, with two unpaired electrons and 90% of the atoms' spin on one Ti, it has 4 As at 2.56 Å, where In had 4 As at 2.61 Å.", "These energies put the crystal 11 meV per atom above its competing phases of other formulas, which is within the functional's error, so it is taken as level with them, which narrows the chemical potentials' range or fixes them.", "At a charge of +1 the defect can capture an electron from the conduction-band bottom, which frees 1.23 eV. The atoms then move, by 1.3 amu^½ Å in mass-weighted distance, and give 0.14 eV to phonons, so the emission peaks at 1.09 eV. Of that relaxation, 0.04 eV is the correction for the cell's size, mostly for the ions' polarisation beyond it. The motion and its forces are only those within the cell. By the forces that set off that motion, the phonons' mean energy is 36 meV, and so the Huang–Rhys factor is 3.8. That makes the band 0.17 eV wide at half its height in the cold, and 0.21 eV at 300 K. The two states' parabolas cross 2.2 eV up, which is the classical barrier to capture without light. Any error in HSE06's gap passes into these energies. Stiff modes rule the phonons' mean energy, so the Huang–Rhys factor is a lower bound. This isn't the light of a transition within Ti's own d or f shells, which wasn't calculated. In our tests of an earlier version of this method in GaN, emission peaks were 0.15 to 0.9 eV too low, or 4 to 26% of its gap.", "Where Ti has a partly filled d or f shell, its levels are less sure, since r²SCAN misplaces such a shell.", "With the Fermi level at the valence-band top, the formation energy is 9.18 eV at a charge of −3. By these runs that charge is never stable, and in a larger cell the defect may not keep it.", "The chemical potentials rest on energies at 0 K in r²SCAN, by our DFT code, of the elements, the host and any competing phases, each relaxed within its symmetry and searched for lower magnetic states in small cells. Those phases were picked from lists of known and predicted crystals by earlier calculations and learned potentials' estimates, so one may have been missed. Unmeasured cells that seem to be only the host with a little of the guest weren't counted.", "The formation energy depends only on the difference between the two chemical potentials, and other pairs may give the same."], "on HSE06": ["Our DFT code then relaxed the perfect cell and four of the defect's structures in HSE06, on the same lattice. The perfect cell's atoms moved by up to 0.01 Å, which gained 0.00 eV, and the defect's structures were given the same moves beforehand. The valence-band top and the gap of 2.15 eV are HSE06's by our DFT code for the crystal's own cell, whose atoms were relaxed likewise, but on a k-mesh and with its symmetry kept. That hardly changed the gap.", "At each structure's end our DFT code searched for a lower electronic state, with the net spin free. The atoms were held in that search, so it can miss a state that is lower only once they have moved. For the states that count it found none more than 0.03 eV lower.", "With r²SCAN, VASP also relaxed the states that are stable or nearly so in a larger supercell, of 96 atoms whose images lie 14.2 Å apart, and corrected them likewise. That changed their energies by −0.04 eV at +1, −0.02 eV at 0 and −0.04 eV at −1. HSE06 wasn't run in that cell, and its energies at those charges are given the same changes. Any other charge takes the change of the nearest one that was repeated.", "As the Fermi level rises through the gap, the defect's charge goes from +1 to 0, then −1. (+1/0) lies 0.56 eV above the valence-band top and 1.59 eV below the conduction-band bottom. (0/−1) lies 1.57 eV above the valence-band top and 0.59 eV below the conduction-band bottom.", "Counting from the valence-band top, the study from r²SCAN's energies, in the same gap, has (+1/0) at 0.92 eV; (0/−1) at 1.66 eV.", "At a charge of +1, it has 4 As at 2.48 Å, where In had 4 As at 2.60 Å. At a charge of 0, with one unpaired electron and 93% of the atoms' spin on one Ti, it has 4 As at 2.54 Å, where In had 4 As at 2.60 Å. At a charge of −1, with two unpaired electrons and 83% of the atoms' spin on one Ti, it has 4 As at 2.57 Å, where In had 4 As at 2.60 Å.", "In HSE06 some of the charge is in a band at a charge of −3, so that state is left out.", "The defect's own relaxation in HSE06 gained 0.00 eV at +1, 0.01 eV at 0 and 0.01 eV at −1.", "At a charge of −1 the defect can capture a hole from the valence-band top, which frees 1.57 eV. The atoms then move, by 1.3 amu^½ Å in mass-weighted distance, and give 0.14 eV to phonons, so the emission peaks at 1.43 eV. Of that relaxation, 0.04 eV is the correction for the cell's size, mostly for the ions' polarisation beyond it. The motion and its forces are only those within the cell. By the forces that set off that motion, the phonons' mean energy is 36 meV, and so the Huang–Rhys factor is 3.8. That makes the band 0.16 eV wide at half its height in the cold, and 0.21 eV at 300 K. The two states' parabolas cross 3.7 eV up, which is the classical barrier to capture without light. Any error in HSE06's gap passes into these energies. Stiff modes rule the phonons' mean energy, so the Huang–Rhys factor is a lower bound. This isn't the light of a transition within Ti's own d or f shells, which wasn't calculated. This hybrid's light, as it's calculated here, wasn't checked against measurement.", "Where Ti has a partly filled d or f shell, its levels are less sure, since its starting structures and spins come from semilocal functionals, and a hybrid too can misplace such a shell."], "on DD-RSH-CAM": ["Our DFT code then relaxed the perfect cell and four of the defect's structures in DD-RSH-CAM, on the same lattice. The perfect cell's atoms hardly moved. The valence-band top and the gap of 2.26 eV are DD-RSH-CAM's by our DFT code for the crystal's own cell, whose atoms were relaxed likewise, but on a k-mesh and with its symmetry kept. That hardly changed the gap. DD-RSH-CAM's share of exact exchange falls from 100% at short range to 11% at long range, which is the inverse of the crystal's electronic permittivity, and is half way between at 0.4 Å.", "At each structure's end our DFT code searched for a lower electronic state, with the net spin free. The atoms were held in that search, so it can miss a state that is lower only once they have moved. For the states that count it found none more than 0.03 eV lower.", "With r²SCAN, VASP also relaxed the states that are stable or nearly so in a larger supercell, of 96 atoms whose images lie 14.2 Å apart, and corrected them likewise. That changed their energies by −0.04 eV at +1, −0.02 eV at 0 and −0.04 eV at −1. DD-RSH-CAM wasn't run in that cell, and its energies at those charges are given the same changes. Any other charge takes the change of the nearest one that was repeated.", "As the Fermi level rises through the gap, the defect's charge goes from +1 to 0, then −1. (+1/0) lies 0.39 eV above the valence-band top and 1.87 eV below the conduction-band bottom. (0/−1) lies 1.52 eV above the valence-band top and 0.74 eV below the conduction-band bottom.", "Counting from the valence-band top, the study from r²SCAN's energies, in HSE06's gap of 2.2 eV, has (+1/0) at 0.92 eV; (0/−1) at 1.66 eV. That puts (+1/0) 1.23 eV and (0/−1) 0.49 eV below HSE06's conduction-band bottom.", "At a charge of +1, it has 4 As at 2.47 Å, where In had 4 As at 2.61 Å. At a charge of 0, with one unpaired electron and 95% of the atoms' spin on one Ti, it has 4 As at 2.54 Å, where In had 4 As at 2.61 Å. At a charge of −1, with two unpaired electrons and 86% of the atoms' spin on one Ti, it has 4 As at 2.59 Å, where In had 4 As at 2.61 Å.", "In DD-RSH-CAM some of the charge is in a band at a charge of −3, so that state is left out.", "The defect's own relaxation in DD-RSH-CAM gained 0.01 eV at +1, 0.00 eV at 0 and 0.01 eV at −1.", "At a charge of −1 the defect can capture a hole from the valence-band top, which frees 1.52 eV. The atoms then move, by 1.4 amu^½ Å in mass-weighted distance, and give 0.15 eV to phonons, so the emission peaks at 1.37 eV. Of that relaxation, 0.04 eV is the correction for the cell's size, mostly for the ions' polarisation beyond it. The motion and its forces are only those within the cell. By the forces that set off that motion, the phonons' mean energy is 35 meV, and so the Huang–Rhys factor is 4.3. That makes the band 0.17 eV wide at half its height in the cold, and 0.22 eV at 300 K. The two states' parabolas cross 3.1 eV up, which is the classical barrier to capture without light. Any error in DD-RSH-CAM's gap passes into these energies. Stiff modes rule the phonons' mean energy, so the Huang–Rhys factor is a lower bound. This isn't the light of a transition within Ti's own d or f shells, which wasn't calculated. This hybrid's light, as it's calculated here, wasn't checked against measurement.", "Where Ti has a partly filled d or f shell, its levels are less sure, since its starting structures and spins come from semilocal functionals, and a hybrid too can misplace such a shell."]}, "run_times": ["HSE06 single point, with a search for lower states, in our DFT code, 2 runs (48 atoms): 122 to 821 s each on 8 vCPUs (AMD EPYC, Intel Xeon).", "HSE06 relaxation, with a search for lower states, in our DFT code, 5 runs (48 atoms): 112 to 1,296 s each on 8 vCPUs (AMD EPYC, Intel Xeon).", "HSE06 band edges of the host in our DFT code (8 atoms): 9 s on 16 vCPUs (AMD EPYC).", "HSE06 relaxation of the host's own cell in our DFT code (8 atoms): 13 s on 8 vCPUs (AMD EPYC).", "HSE06 band edges of the host in our DFT code (8 atoms): 14 s on 8 vCPUs (AMD EPYC).", "DD-RSH-CAM single point, with a search for lower states, in our DFT code, 2 runs (48 atoms): 136 to 1,811 s each on 8 vCPUs (AMD EPYC, Intel Xeon).", "DD-RSH-CAM relaxation, with a search for lower states, in our DFT code, 5 runs (48 atoms): 70 to 1,646 s each on 8 vCPUs (AMD EPYC, Intel Xeon).", "DD-RSH-CAM band edges of the host in our DFT code (8 atoms): 12 s on 16 vCPUs (AMD EPYC).", "DD-RSH-CAM relaxation of the host's own cell in our DFT code (8 atoms): 19 s on 8 vCPUs (AMD EPYC).", "DD-RSH-CAM band edges of the host in our DFT code (8 atoms): 50 s on 8 vCPUs (Intel Xeon).", "HSE06 single point of a reference in our DFT code, 2 runs (1 to 2 atoms): 15 to 21 s each on 8 vCPUs (AMD EPYC).", "r²SCAN single point, with a search for lower states, in our DFT code, 4 runs (48 atoms): 37 to 135 s each on 8 vCPUs (AMD EPYC, Intel Xeon).", "r²SCAN single point of a reference in our DFT code, 2 runs (1 to 2 atoms): 3 to 8 s each on 8 vCPUs (AMD EPYC).", "G₀W₀ of the host in our DFT code (8 atoms): 47 s on 16 vCPUs (Intel Xeon).", "G₀W₀ of a doped supercell in our DFT code (48 atoms): 57 s on 16 vCPUs (Intel Xeon)."]}